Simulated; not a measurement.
{"formula": "K4Pu3SbTe8", "space_group": "R-3m", "property": "Bader charges", "method": {"name": "r²SCAN+rVV10, with Bader's analysis of the density", "program": "our DFT code", "known_error": "In our tests on over 100 crystals, our DFT code's and VASP's mean charges of an element differed by 0.01 e in the median, and by about 0.3 e at most, in perchlorates, where our DFT code's match a calculation with all the electrons."}, "notes": ["Sites are numbered by element in the order of the structure's list, and are given only where an element's atoms differ by 0.05 e or more.", "A Bader charge is not an oxidation state: in a salt it's usually smaller, and in an alloy it also counts how the atoms share the space.", "Our own script averages the atoms' charges, and gives any maximum of the density on a bond between two like atoms of a non-metal or metalloid to those atoms.", "The values leave out spin–orbit coupling.", "The remaining notes are on the crystal's structure and ground state.", "A partly filled 5f shell has several states in r²SCAN, and a calculation can end in one that is up to 0.1 eV per atom above the lowest, with another gap and another ranking of the magnetic orders.", "With moments on an open 5f shell, the gap in r²SCAN+rVV10 was typically one to two thirds of HSE06's in our tests, both without spin–orbit coupling, which may narrow them.", "With spin–orbit coupling a gap in r²SCAN+rVV10 is usually too narrow, so it needn't be nearer the real one than the gap without.", "r²SCAN+rVV10 can choose the wrong magnetic order, or give one to a crystal that really has none."], "caution": "The crystal's structure or ground state is in some doubt; see the notes after the results.", "values": {"mean_charges_e": {"K": 0.79, "Pu": 1.61, "Sb": 0.76, "Te": -1.09}, "charges_of_unlike_sites_e": {"Te1": -1.21, "Te2": -1.06}, "mean_basin_volumes_Å3": {"K": 22.5, "Pu": 23.6, "Sb": 25.6, "Te": 49.2}}, "structure": {"cell": {"a": 9.124, "c": 24.129}, "sites": [["K", "3a", 0, 0, 0], ["K", "9e", 0.5, 0, 0], ["Pu", "9d", 0.5, 0, 0.5], ["Sb", "3b", 0, 0, 0.5], ["Te", "6c", 0, 0, 0.2385], ["Te", "18h", 0.1643, 0.8357, 0.5705]], "relaxed_in": "r²SCAN+rVV10", "starting_structure": "a calculated one from the Alexandria database"}, "ground_state": {"method": "r²SCAN+rVV10", "program": "our DFT code", "energy_above_hull_meV_per_atom": 0, "magnetic_order": "ferromagnetic", "kind_of_order_is_decided_in_this_method": false}, "notes_on_the_results": {"notes": ["The remaining notes are on the crystal's structure and ground state.", "The ground state's moments on plutonium are the spins alone, without the orbital moments that spin–orbit coupling brings. The real moments on plutonium, and their order, may be quite different, or they may vanish.", "The magnetic order is undecided, since the lowest states are too close to rank with confidence."]}, "run_times": {"this_property": ["Our DFT code, r²SCAN+rVV10 single point with Bader charges (16 atoms, 4×4×4 k-mesh, spin-polarised): 91 s on 16 vCPUs (Intel Xeon)."]}}